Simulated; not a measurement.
{"formula": "Ca4Rh3C5", "space_group": "C2/m", "property": "electric field gradients and quadrupole couplings", "method": {"name": "r²SCAN", "program": "dft", "known_error": "In our tests on 74 crystals, 83 quadrupole couplings of various elements lay typically 10% from the measured ones, and within 25% four times in five, though small ones can be far off."}, "notes": ["The gradients are for atoms at rest. Vzz is the tensor's principal value of largest size. A coupling is the size of eQVzz/h, for the isotope's tabulated quadrupole moment Q (Stone, IAEA, INDC(NDS)-0833, 2021). A site's number counts its element's sites in the structure's order."], "structure": {"cell": {"a": 11.435, "b": 3.871, "c": 10.09, "beta": 114.55}, "sites": [["Ca", "4i", 0.1011, 0, 0.3999], ["Ca", "4i", 0.2555, 0, 0.8358], ["Rh", "2a", 0, 0, 0], ["Rh", "4i", 0.4538, 0, 0.1688], ["C", "2b", 0, 0.5, 0], ["C", "4i", 0.3211, 0, 0.3956], ["C", "4i", 0.3887, 0, 0.3211]], "relaxed_in": "r²SCAN", "starting_structure": "a calculated one from the Alexandria database"}, "values": {"sites": {"Ca1": {"Vzz_1e21_V_per_m2": 2.37, "asymmetry": 0.79, "Vzz_axis": "at 37° to its shortest bond (to C)", "isotope": "43Ca", "quadrupole_coupling_size_MHz": 2.33, "highest_NQR_line_MHz": 0.467}, "Ca2": {"Vzz_1e21_V_per_m2": -3.02, "asymmetry": 0.72, "Vzz_axis": "towards a neighbouring C", "isotope": "43Ca", "quadrupole_coupling_size_MHz": 2.98, "highest_NQR_line_MHz": 0.604}, "Rh1": {"Vzz_1e21_V_per_m2": 10.9, "asymmetry": 0.45}, "Rh2": {"Vzz_1e21_V_per_m2": -20.2, "asymmetry": 0.29}, "C1": {"Vzz_1e21_V_per_m2": 2.99, "asymmetry": 0.58}, "C2": {"Vzz_1e21_V_per_m2": -4.78, "asymmetry": 0.11}, "C3": {"Vzz_1e21_V_per_m2": -5.62, "asymmetry": 0.03}}}, "ground_state": {"method": "r²SCAN", "program": "dft", "energy_above_hull_meV_per_atom": 38, "magnetic_order": "none"}, "notes_on_the_results": {"notes": ["At Rh1, Rh2, C1, C2 and C3, a coarser mesh of k-points may change the gradient by up to a quarter, or by 0.04 × 10²¹ V/m² where it is small."]}, "run_times": {"this_property": ["r²SCAN single point with electric field gradients, 2 runs (12 atoms): 11 s (540 k-points) and 14 s (972 k-points) on 16 vCPUs (AMD EPYC)."]}}